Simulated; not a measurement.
{"formula": "HgCd2S3", "space_group": "Cmc2_1", "property": "band gap", "method": {"name": "HSE06, without phonons or spin–orbit coupling, but for the values that name the coupling", "program": "dft", "known_error": "In our tests on 150 semiconductors to which it gave 1 to 4 eV, HSE06 missed the measured gap by 0.3 eV on average, and was up to about 1 eV too narrow in ionic ones."}, "notes": ["The change that spin–orbit coupling makes to the gap is from HSE06 made self-consistent with it."], "structure": {"cell": {"a": 12.447, "b": 7.189, "c": 6.767}, "sites": [["Hg", "4a", 0, 0.1678, 0], ["Cd", "8b", 0.1669, 0.3331, 0.4997], ["S", "4a", 0, 0.1683, 0.6216], ["S", "8b", 0.1679, 0.3351, 0.125]], "relaxed_in": "r²SCAN+rVV10", "starting_structure": "a calculated one from the Alexandria database"}, "values": {"band_gap_eV": 1.61, "gap_type": "direct", "valence_top_at": "Γ", "conduction_bottom_at": "Γ", "least_direct_gap_eV": 1.61, "band_gap_with_spin_orbit_eV": 1.6, "least_direct_gap_with_spin_orbit_eV": 1.6}, "ground_state": {"method": "r²SCAN+rVV10", "program": "dft", "energy_above_hull_meV_per_atom": 17, "band_gap_eV": 0.99, "band_gap_with_spin_orbit_eV": 0.97, "magnetic_order": "none"}, "run_times": {"this_property": ["HSE06 single point, 2 runs (12 atoms): 19 s (3×3×3 k-mesh) and 29 s (64 k-points) on 16 vCPUs (AMD EPYC).", "HSE06+SOC single point (12 atoms, 3×3×3 k-mesh): 1.9 min on 16 vCPUs (AMD EPYC).", "Together these used 43 vCPU-minutes."]}}